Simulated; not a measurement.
{"formula": "RbSrCrF6", "space_group": "Imma", "property": "band gap", "method": {"name": "HSE06, without phonons or spin–orbit coupling", "program": "dft", "known_error": "In our tests on 44 magnetic insulators of 3d metals, HSE06 missed the measured gap, mostly an edge of absorption, by 0.7 eV on average, and was usually too wide."}, "notes": ["Excitations within a partly filled d shell can absorb light far below this gap.", "The remaining notes are on the crystal's structure and ground state.", "r²SCAN+U can choose the wrong magnetic order, or give one to a crystal that really has none."], "caution": "The crystal's structure or ground state is in some doubt; see the notes after the results.", "structure": {"cell": {"a": 7.373, "b": 7.967, "c": 10.11}, "sites": [["Rb", "4e", 0, 0.25, 0.5949], ["Sr", "4a", 0, 0, 0], ["Cr", "4c", 0.25, 0.25, 0.25], ["F", "4e", 0, 0.25, 0.1876], ["F", "4e", 0, 0.25, 0.8756], ["F", "16j", 0.2136, 0.0821, 0.3798]], "relaxed_in": "r²SCAN+U (U = 1 eV on Cr)", "starting_structure": "a calculated one from the Alexandria database"}, "values": {"band_gap_eV": 4.83, "gap_type": "direct", "valence_top_at": "Γ", "conduction_bottom_at": "Γ", "least_direct_gap_eV": 4.83, "sizes_of_the_largest_moments_within_atomic_spheres_μB": {"Cr": 2.41}}, "ground_state": {"method": "r²SCAN+U", "program": "dft", "energy_above_hull_meV_per_atom": 26, "band_gap_eV": 3.06, "magnetic_order": "ferromagnetic", "kind_of_order_is_decided_in_this_method": false}, "notes_on_the_results": {"notes": ["Both edges belong to the majority spin.", "The remaining notes are on the crystal's structure and ground state.", "The magnetic order is undecided, since the lowest states are too close to rank with confidence.", "The gap depends on the order: in r²SCAN+U and on the same k-points, another state, with opposed spins and no net moment, has a gap that is 0.06 eV wider."]}, "run_times": {"this_property": ["HSE06 single point with band energies (18 atoms, 3×3×3 k-mesh, bands at 6 k-points, spin-polarised): 38 s on 16 vCPUs (Intel Xeon)."]}}